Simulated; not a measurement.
{"formula": "MnFe2Ga3", "space_group": "Cmmm", "property": "magnetic moments under pressure", "method": {"name": "r²SCAN, from cells of slightly less and more volume with the shape and atoms relaxed, at 0 K", "program": "dft", "known_error": "In our tests of r²SCAN on three strongly magnetic metals, the net moment's fall with pressure was within 12% of the measured one in two of them, but three times too small in YFe₂, and in 29 crystals whose d ln m/d ln V was 1 or more, another meta-GGA found no magnetic order in half, and typically differed by a factor of two in the rest."}, "notes": ["The remaining notes are on the crystal's structure and ground state.", "r²SCAN puts the magnetic metals Cr, Fe and Co too low in energy beside many of their compounds, so one that has been made can seem unstable, most of all where that element is among its competing phases.", "r²SCAN can give a metal moments that are too large, or that the real one lacks, and can choose the wrong order."], "values": {"log_moment_slope_with_log_volume": 0.71, "hydrostatic_bulk_modulus_GPa": 127}, "structure": {"cell": {"a": 3.744, "b": 11.332, "c": 3.743}, "sites": [["Mn", "2a", 0, 0, 0], ["Fe", "4i", 0, 0.3296, 0], ["Ga", "2c", 0.5, 0, 0.5], ["Ga", "4j", 0, 0.167, 0.5]], "relaxed_in": "r²SCAN", "starting_structure": "a calculated one from the Alexandria database"}, "ground_state": {"method": "r²SCAN", "program": "dft", "energy_above_hull_meV_per_atom": 9, "magnetic_order": "antiferromagnetic"}, "notes_on_the_results": {"notes": ["With 2% less and more volume (steps of 0.02 in ln V), and the shape and atoms relaxed, in the same magnetic order, the pressure changes by +2.66 and −2.41 GPa, which is a bulk modulus of 127 GPa. Each 1% of volume changes a by 0.31%, b by 0.31% and c by 0.38%.", "The integral of the spin density's size, which is 1.57 μB per atom, changes by −1.43% when squeezed and by +1.41% when stretched, so d ln m/d ln V is 0.71."]}, "run_times": {"this_property": ["r²SCAN relaxation in a fixed cell, 6 runs (12 atoms, 600 k-points, spin-polarised): from 18 s (1 step) to 30 s (3 steps) on 16 vCPUs (AMD EPYC), summing to 2.4 min."]}}